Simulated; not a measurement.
{"formula": "LuC2", "space_group": "I4/mmm", "property": "relaxed structure and ground state", "method": {"name": "optB86b-vdW", "program": "VASP 6.6.1", "in_general": "The crystal is relaxed with density functional theory in VASP, a plane-wave PAW code, using optB86b-vdW, a nonlocal van der Waals functional, with spin. DFT starts from a learned potential's guess (PET-MAD or PET-OMat) where that lies near the starting structure, and from the starting structure too where the guess goes far. A few collinear magnetic orders are tried wherever a moment survives, and the relaxation keeps the starting symmetry unless such an order lowers it. All this is at 0 K, for perfectly ordered crystals, without zero-point energy, spin–orbit coupling or a Hubbard U. VASP gives the energies, forces and stresses, and our own optimiser moves the atoms and the cell, with the stress corrected for the finite cutoff."}, "structure": {"cell": {"a": 3.541, "c": 6.029}, "sites": [["Lu", "2a", 0, 0, 0], ["C", "4e", 0, 0, 0.3916]], "relaxed_in": "optB86b-vdW", "starting_structure": "a calculated one from the Materials Project", "before_relaxation": {"space_group": "I4/mmm", "cell": {"a": 3.566, "c": 6.058}, "sites": [["Lu", "2a", 0, 0, 0], ["C", "4e", 0, 0, 0.3921]]}}, "values": {"volume_Å3_per_atom": 12.6, "density_g_per_cm3": 8.74, "formation_energy_eV_per_atom": -0.253, "band_gap_eV": 0.0, "magnetic_order": "none"}, "notes_on_the_results": {"notes": ["Relaxed LuC₂: space group I4/mmm, 3 atoms in the primitive cell, 12.60 Å³ per atom, 8.74 g/cm³", "Neighbours: Lu has 10 C (2 at 2.36 and 8 at 2.59 Å) and 4 Lu at 3.54 Å. C has 1 C at 1.31 Å and 5 Lu (1 at 2.36 and 4 at 2.59 Å).", "Formation energy: −0.253 eV per atom, from hcp Lu (space group P6_3/mmc) and graphite (space group P6_3/mmc).", "Magnetism: no moments. No lower state came from starting with parallel spins.", "Band gap (optB86b-vdW): none, so it is a metal. The density of states at the Fermi level, averaged over about 0.1 eV, is 0.24 per eV per atom."]}, "run_times": {"this_calculation": ["VASP, optB86b-vdW single point, 3 runs (3 atoms, light settings): from 17 s (600 k-points) to 23 s (600 k-points, spin-polarised) on 16 vCPUs, summing to 59 s.", "The learned potential PET-OMat, finite-difference Hessian to precondition DFT's relaxation, 2 runs (3 atoms): 12 to 16 s each on 4 vCPUs (AMD EPYC).", "VASP, optB86b-vdW relaxation, 2 runs (3 atoms): 49 s (576 k-points, 3 steps) and 2.2 min (15×15×15 k-mesh, 4 steps) on 16 vCPUs.", "VASP, optB86b-vdW single point with band energies (3 atoms, 1,152 k-points, bands at 307 k-points): 43 s on 16 vCPUs (Intel Xeon).", "Together these used 77 vCPU-minutes."]}}